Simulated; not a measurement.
{"material": "amorphous As₃₄Te₆₆", "nominal_atomic_percent": {"As": 34.0, "Te": 66.0}, "how_its_cells_were_made": "A learned potential (a NEP) cooled 6 melts of about 100 atoms (starting temperature 1200 K) at 0.7 to 2.1 K/ps, under 0.3 GPa, and another, PET-MAD, annealed them. VASP, in r²SCAN+rVV10 without spin, then relaxed each glass's atoms and volume at 0 K. The melts were cooled under a load, which was chosen to bring six trial glasses near their measured densities. So fast a quench leaves more disorder than a real glass has, and the composition may really crystallise or unmix.", "cell": "Number 2 of 6. One cell's values scatter about the glass's.", "atoms_in_the_cell": {"As": 34, "Te": 66}, "structure": {"method": "A learned potential's quench, last relaxed in r²SCAN+rVV10 by our DFT code.", "cubic_cell_side_angstrom": 14.906, "positions_angstrom": {"As": [[7.72, 5.26, 0.37], [5.82, 11.26, 13.67], [0.96, 1.53, 6.07], [6.88, 13.61, 5.66], [10.73, 4.46, 13.55], [11.27, 9.7, 13.42], [11.4, 8.23, 0.54], [12.15, 3.1, 12.06], [10.33, 6.01, 9.58], [12.67, 9.04, 4.75], [8.88, 9.26, 12.86], [14.43, 8.16, 11.82], [9.38, 2.37, 13.93], [13.99, 14.73, 6.11], [9.25, 9.74, 10.41], [8.08, 11.07, 1.69], [8.3, 11.56, 13.6], [5.26, 4.88, 0.12], [14.69, 3.01, 0.5], [9.4, 13.11, 2.31], [12.02, 7.6, 12.33], [0.33, 3.12, 4.22], [2.62, 6.0, 10.55], [14.53, 14.31, 0.22], [5.85, 12.25, 2.08], [14.82, 10.76, 14.61], [8.09, 10.13, 4.02], [1.38, 2.09, 2.21], [11.26, 8.29, 10.08], [1.68, 13.37, 3.9], [7.42, 0.52, 9.06], [0.09, 0.0, 2.55], [4.76, 2.91, 11.61], [5.43, 3.63, 6.8]], "Te": [[13.54, 11.38, 5.47], [7.15, 12.23, 7.91], [8.47, 3.01, 1.45], [7.55, 4.79, 7.89], [3.7, 0.02, 3.37], [8.14, 8.41, 6.78], [2.1, 13.49, 0.03], [14.74, 0.59, 11.63], [3.17, 3.54, 9.62], [5.26, 2.23, 0.14], [9.06, 5.72, 11.85], [5.87, 8.53, 1.0], [5.64, 11.09, 4.47], [8.76, 13.06, 11.5], [12.62, 4.84, 10.18], [14.05, 11.18, 12.01], [2.17, 6.87, 14.35], [12.56, 5.82, 2.79], [5.17, 6.24, 6.97], [13.07, 12.2, 0.98], [4.37, 5.07, 3.42], [7.48, 7.98, 9.52], [3.31, 8.02, 1.94], [2.8, 12.79, 6.73], [12.43, 1.07, 7.84], [4.46, 11.69, 8.85], [10.33, 5.78, 4.49], [2.37, 4.56, 5.26], [0.97, 10.32, 7.05], [8.14, 1.02, 6.55], [4.82, 0.53, 9.25], [4.53, 0.18, 6.24], [0.72, 5.22, 1.51], [14.85, 3.23, 7.88], [3.41, 9.06, 8.31], [12.2, 14.1, 11.74], [1.44, 6.7, 8.28], [2.08, 11.5, 2.09], [10.48, 13.9, 7.88], [14.03, 8.29, 0.26], [7.91, 2.97, 10.09], [12.21, 3.2, 1.42], [11.14, 9.88, 2.59], [7.57, 6.87, 2.46], [10.93, 3.4, 6.02], [10.44, 9.83, 7.13], [9.6, 12.16, 4.85], [2.17, 9.44, 4.65], [7.16, 14.48, 2.54], [5.26, 5.42, 12.44], [5.27, 9.67, 11.65], [7.26, 0.07, 12.87], [2.99, 2.22, 13.44], [6.22, 3.16, 4.33], [10.54, 1.47, 10.77], [4.94, 13.51, 12.62], [0.01, 7.71, 4.13], [12.82, 0.63, 3.89], [2.72, 9.24, 12.66], [13.98, 8.09, 9.17], [11.32, 0.78, 14.71], [1.67, 11.83, 10.95], [0.56, 5.53, 12.16], [1.01, 14.24, 9.53], [13.25, 4.92, 6.37], [12.21, 12.35, 9.46]]}}, "density": {"method": "The volume that VASP's r²SCAN+rVV10 gave after the learned potential's quench.", "known_error": "It was about 4% under the measured density in 32 chalcogenide glasses and films.", "g_per_cm3": 5.5}, "thermal_conductivity": {"method": "Calculated by the harmonic theory of Allen and Feldman, in r²SCAN+rVV10 without spin, by our plane-wave PAW DFT code. That relaxed the cell's atoms again at its volume, to 0.003 eV/Å, and found its force constants by perturbation theory, at 300 eV and Γ. They were interpolated to 4×4×4 wavevectors. The long-ranged forces of the Born charges are left out in this cell, where the filled and empty levels at that k-point, which may be a defect's, lie within 0.5 eV, and the levels there are smeared by 0.05 eV. A mode's diffusivity sums its couplings to the others by the heat flux, and we gave that sum's delta function a Gaussian's standard deviation of 0.29 meV, which is four spacings of the lower half of the modes. The modes have Bose–Einstein statistics, and the structure is frozen at every temperature. Anharmonicity, the long free paths of sound waves, any electrons' heat and a film's interfaces are left out.", "known_error": "It usually reads low, and it failed its check on changes. For about 35 chalcogenide glasses and films at room temperature, it gave a median of about 0.75 of the measured value, and 0.6 to 1.15 for eight in ten. Most bulk selenides read about 0.7, as did Ge₂Sb₂Te₅, the best-measured film, while one laboratory's films and two Te-rich glasses mostly read high. It followed the changes among bulk Ge–Ga–Se glasses, but among like tellurides it did worse than assuming none. Other temperatures are unchecked, and many such glasses soften or crystallise below 600 K.", "at_300_k_w_per_m_k": 0.125, "along_x_y_and_z_at_300_k_w_per_m_k": [0.12, 0.128, 0.127], "by_temperature_w_per_m_k": {"100 K": 0.119, "150 K": 0.122, "200 K": 0.124, "250 K": 0.125, "300 K": 0.125, "400 K": 0.125, "500 K": 0.126, "600 K": 0.126}}, "notes_on_the_results": {"remarks": ["1 of the 6 melts showed Bragg peaks at first, and ended amorphous only when cooled again, faster."]}, "run_times": ["r²SCAN+rVV10 relaxation, perturbation theory and Allen–Feldman sums in our DFT code (100 atoms): 2,801 s on 16 vCPUs (AMD EPYC)."]}